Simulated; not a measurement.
{"material": "amorphous Nd₀.₇Hf₀.₃O₁.₆₅ on GaN", "family": "amorphous insulators on GaN and silicon carbide", "design": {"channel": "GaN", "host": "Nd", "guest": "Hf", "share": 0.3, "nitrogen": 0}, "what": "one cell of amorphous Nd₀.₇Hf₀.₃O₁.₆₅", "formula": "Hf11Nd26O61", "method": "Quenched from the melt with the learned potential PET-MAD, which also gave the vibrations, and relaxed with its cell in r²SCAN (our DFT code). The gap with vibrations is from one snapshot, so its difference from the gap at rest is noisy. A gap is at Γ. It passes over one filled level for every 20 anions, and up to as many empty ones that are spread over fewer than ten atoms. The optical permittivity is from r²SCAN in VASP.", "check_against_measurements": {"summary": "Barriers for holes were compared with 18 photoemission values from three groups, mostly of simple oxides on GaN. A change of insulator within one group's values was 0.63 eV off, against 1.03 eV for predicting no change, but among the metal oxides alone it was hardly better than predicting no change. Barriers for electrons failed the same check (1.6 eV off, no better than no change), and oxynitrides, the interface's own dipole and the other properties are unchecked.", "properties": {"barrier for holes": {"bar": "missed, with an error in a change of 0.63 eV, where 0.5 was allowed and predicting no change gives 1.03", "least_change_taken_as_resolved": "0.65 eV"}}, "failed": {"barrier for electrons": "an error in a change of 1.63 eV, against a bar of 0.50 and 1.60 for predicting no change"}}, "known_limit": "Against 12 measured cases on GaN and SiC, ten of this method's conduction edges were within about 0.8 eV, as often high as low. MgO's was about 3 eV too low, and that of an oxide of Al and Ti 1.5 eV too high. So a change in the barrier for electrons between insulators was no better than predicting none. Where our DFT code holds a lanthanide's 4f shell in the core, it uses pslibrary's PAW files with an added f projector. That projector was set by agreement with VASP, so a repeat in VASP isn't wholly independent.", "caveats": ["The learned potential treated Nd as La. DFT has Nd with its 4f shell in the core, so the edges leave out any 4f levels.", "By our own rule, a cell is partly crystallised if its cations' strongest Bragg peak is over half a perfect crystal's. Glassy ones have 0.15 to 0.4 of it, and some lie between.", "The hybrid's gaps of these glasses can miss those of real films by about 2 eV either way. Silica's is 9.9 eV against a measured 8.9 (Afanas'ev and Stesmans, 2000), and MgO's barriers on GaN are 2.3 eV for holes and 0.1 for electrons, against a measured 1.2 and 2.8 (Supardan and colleagues, 2019)."], "quench_ps": 14.1, "partly_crystallised": false, "density_g_cm3": 7.349, "optical_permittivity_zz": 4.103, "gap_ev": {"r2scan": 3.953, "hse06": 4.917, "dielectric_dependent_pbe0": 5.598, "dielectric_dependent_pbe0_with_vibrations": 5.371}, "cations": {"Hf": {"anions_around": 5.636, "median_bond_angstrom": 2.063}, "Nd": {"anions_around": 6.846, "median_bond_angstrom": 2.447}}, "largest_force_left_ev_angstrom": 0.045, "structure_from_learned_potential": {"lattice_angstrom": [[11.637, 0.0, 0.0], [0.0, 11.637, 0.0], [0.0, 0.0, 11.637]], "sites_fractional": [["Hf", 0.0632, 0.8299, 0.7515], ["O", 0.3547, 0.9491, 0.4847], ["O", 0.4625, 0.1309, 0.059], ["Nd", 0.1539, 0.8746, 0.4631], ["Hf", 0.3727, 0.9607, 0.6656], ["Nd", 0.7289, 0.1917, 0.4596], ["Nd", 0.0947, 0.5714, 0.9793], ["Nd", 0.6751, 0.4157, 0.7159], ["O", 0.6322, 0.6505, 0.0217], ["O", 0.6035, 0.1265, 0.2873], ["O", 0.8478, 0.9975, 0.9873], ["Nd", 0.8056, 0.8894, 0.411], ["O", 0.5777, 0.4292, 0.9099], ["O", 0.5081, 0.1447, 0.4912], ["O", 0.1433, 0.4918, 0.1553], ["Nd", 0.5034, 0.9683, 0.9446], ["Nd", 0.2391, 0.5268, 0.3343], ["O", 0.4516, 0.2378, 0.8227], ["Hf", 0.2307, 0.8516, 0.9559], ["Nd", 0.6012, 0.7484, 0.1862], ["O", 0.9152, 0.6477, 0.051], ["O", 0.1124, 0.9636, 0.6571], ["O", 0.6788, 0.2069, 0.6579], ["O", 0.3674, 0.5954, 0.4999], ["Nd", 0.7283, 0.0884, 0.1237], ["Hf", 0.7393, 0.5389, 0.4117], ["O", 0.0424, 0.526, 0.3716], ["O", 0.2123, 0.737, 0.3283], ["Nd", 0.2794, 0.1804, 0.1053], ["Hf", 0.4785, 0.0277, 0.3599], ["Hf", 0.4904, 0.4723, 0.493], ["O", 0.003, 0.9294, 0.3464], ["Nd", 0.4222, 0.5397, 0.9843], ["O", 0.3617, 0.1458, 0.2941], ["Hf", 0.3101, 0.7705, 0.1877], ["Hf", 0.006, 0.0997, 0.6166], ["O", 0.1721, 0.7396, 0.0823], ["Nd", 0.2612, 0.295, 0.7764], ["O", 0.822, 0.5102, 0.2635], ["O", 0.121, 0.0794, 0.4684], ["Nd", 0.979, 0.3221, 0.834], ["O", 0.7963, 0.7927, 0.2268], ["O", 0.331, 0.1369, 0.6477], ["O", 0.4265, 0.8739, 0.2699], ["O", 0.6656, 0.2965, 0.1004], ["Nd", 0.8936, 0.6269, 0.652], ["Nd", 0.5201, 0.3043, 0.2479], ["O", 0.8215, 0.4559, 0.5484], ["O", 0.0642, 0.8949, 0.9133], ["O", 0.0929, 0.7276, 0.6101], ["O", 0.4789, 0.3612, 0.6214], ["O", 0.9456, 0.1144, 0.784], ["Nd", 0.8062, 0.8034, 0.9728], ["O", 0.3154, 0.9315, 0.8242], ["Nd", 0.5853, 0.703, 0.7585], ["Nd", 0.4723, 0.7598, 0.4575], ["O", 0.5228, 0.0196, 0.7165], ["O", 0.6076, 0.5757, 0.582], ["O", 0.3884, 0.625, 0.1946], ["O", 0.1591, 0.2232, 0.9328], ["O", 0.0882, 0.2447, 0.6615], ["O", 0.2219, 0.993, 0.0582], ["O", 0.8497, 0.0191, 0.5786], ["O", 0.0247, 0.1618, 0.1759], ["O", 0.7937, 0.3443, 0.8511], ["Nd", 0.0316, 0.07, 0.9859], ["O", 0.9341, 0.21, 0.4789], ["Hf", 0.5468, 0.2648, 0.9686], ["Hf", 0.0028, 0.111, 0.3396], ["O", 0.8309, 0.0845, 0.3167], ["Nd", 0.7611, 0.4849, 0.0012], ["O", 0.6618, 0.8683, 0.845], ["Nd", 0.9544, 0.677, 0.2484], ["O", 0.8316, 0.6846, 0.4528], ["O", 0.6461, 0.125, 0.9243], ["O", 0.5891, 0.6137, 0.3588], ["Nd", 0.2743, 0.2252, 0.465], ["O", 0.2259, 0.4147, 0.577], ["O", 0.7546, 0.5872, 0.7975], ["Nd", 0.2566, 0.5911, 0.6902], ["O", 0.4173, 0.3495, 0.0712], ["O", 0.6066, 0.9125, 0.4149], ["O", 0.6315, 0.3854, 0.4126], ["O", 0.9598, 0.411, 0.0143], ["O", 0.0198, 0.4928, 0.7255], ["O", 0.3883, 0.8051, 0.0269], ["O", 0.4278, 0.609, 0.802], ["Hf", 0.5057, 0.1869, 0.6615], ["O", 0.1185, 0.2871, 0.3513], ["O", 0.8993, 0.7982, 0.7662], ["Nd", 0.7572, 0.0414, 0.7773], ["O", 0.3886, 0.3892, 0.3747], ["O", 0.6347, 0.9175, 0.0873], ["Nd", 0.9954, 0.3772, 0.2098], ["O", 0.1756, 0.7214, 0.8356], ["O", 0.4364, 0.8001, 0.6453], ["Nd", 0.0296, 0.3931, 0.5272], ["O", 0.2468, 0.4754, 0.8694]]}, "structure_after_r2scan": {"lattice_angstrom": [[11.532, -0.002, 0.006], [-0.002, 11.589, -0.001], [0.006, -0.001, 11.309]], "sites_fractional": [["Hf", 0.0558, 0.8313, 0.7512], ["O", 0.3534, 0.9331, 0.4886], ["O", 0.4697, 0.1304, 0.065], ["Nd", 0.1563, 0.8711, 0.4652], ["Hf", 0.3836, 0.9628, 0.6679], ["Nd", 0.7282, 0.1771, 0.4562], ["Nd", 0.0886, 0.5725, 0.9751], ["Nd", 0.6828, 0.4164, 0.709], ["O", 0.6306, 0.6556, 0.0115], ["O", 0.6022, 0.1232, 0.2916], ["O", 0.8464, 0.0053, 0.9927], ["Nd", 0.8052, 0.8778, 0.3969], ["O", 0.5763, 0.4352, 0.9041], ["O", 0.5031, 0.1348, 0.4942], ["O", 0.1217, 0.5206, 0.1675], ["Nd", 0.5014, 0.9679, 0.9453], ["Nd", 0.2353, 0.5188, 0.3468], ["O", 0.4417, 0.2433, 0.8267], ["Hf", 0.2266, 0.8525, 0.9589], ["Nd", 0.5948, 0.7434, 0.1852], ["O", 0.9159, 0.6501, 0.0397], ["O", 0.103, 0.9643, 0.6516], ["O", 0.6819, 0.2086, 0.6564], ["O", 0.3674, 0.5998, 0.5002], ["Nd", 0.7155, 0.0916, 0.1191], ["Hf", 0.7503, 0.535, 0.4023], ["O", 0.0328, 0.5377, 0.3891], ["O", 0.1953, 0.7282, 0.3286], ["Nd", 0.28, 0.1829, 0.1012], ["Hf", 0.4765, 0.0188, 0.3583], ["Hf", 0.4961, 0.4774, 0.4909], ["O", 0.0039, 0.9114, 0.3374], ["Nd", 0.4159, 0.5338, 0.9825], ["O", 0.358, 0.1396, 0.2927], ["Hf", 0.3065, 0.7562, 0.1939], ["Hf", 0.002, 0.1003, 0.6105], ["O", 0.1626, 0.7436, 0.0879], ["Nd", 0.2564, 0.298, 0.7707], ["O", 0.8318, 0.503, 0.2515], ["O", 0.1205, 0.0795, 0.455], ["Nd", 0.9761, 0.3227, 0.8324], ["O", 0.7953, 0.7812, 0.216], ["O", 0.3302, 0.1394, 0.6473], ["O", 0.4279, 0.8542, 0.2797], ["O", 0.6662, 0.3032, 0.1046], ["Nd", 0.8967, 0.628, 0.6485], ["Nd", 0.5184, 0.2972, 0.2502], ["O", 0.8259, 0.4558, 0.5496], ["O", 0.0585, 0.8971, 0.9153], ["O", 0.096, 0.7288, 0.6082], ["O", 0.4895, 0.3671, 0.6245], ["O", 0.9421, 0.1157, 0.7819], ["Nd", 0.8038, 0.8111, 0.9899], ["O", 0.3149, 0.9281, 0.8226], ["Nd", 0.5934, 0.6943, 0.7831], ["Nd", 0.4921, 0.7558, 0.4761], ["O", 0.5274, 0.0308, 0.7312], ["O", 0.6051, 0.5851, 0.5905], ["O", 0.382, 0.609, 0.1899], ["O", 0.1507, 0.2284, 0.9292], ["O", 0.0848, 0.2436, 0.6559], ["O", 0.2188, 0.0026, 0.0509], ["O", 0.8442, 0.027, 0.5633], ["O", 0.0398, 0.1659, 0.1767], ["O", 0.7895, 0.3404, 0.8562], ["Nd", 0.0312, 0.0742, 0.9813], ["O", 0.9346, 0.2161, 0.4509], ["Hf", 0.5488, 0.2703, 0.9671], ["Hf", 0.9958, 0.0921, 0.327], ["O", 0.8264, 0.0675, 0.3009], ["Nd", 0.7659, 0.488, 0.0003], ["O", 0.6619, 0.8703, 0.8513], ["Nd", 0.9828, 0.6797, 0.2425], ["O", 0.8284, 0.6851, 0.456], ["O", 0.6444, 0.1284, 0.9215], ["O", 0.5941, 0.6092, 0.3572], ["Nd", 0.2756, 0.226, 0.4615], ["O", 0.2304, 0.4133, 0.5866], ["O", 0.7652, 0.5809, 0.7977], ["Nd", 0.2537, 0.5911, 0.6947], ["O", 0.4151, 0.3471, 0.0743], ["O", 0.6113, 0.9117, 0.415], ["O", 0.6381, 0.3821, 0.4107], ["O", 0.9636, 0.4092, 0.0144], ["O", 0.0228, 0.4909, 0.7265], ["O", 0.3847, 0.8074, 0.034], ["O", 0.4175, 0.6209, 0.8052], ["Hf", 0.5062, 0.194, 0.6642], ["O", 0.1447, 0.3288, 0.3506], ["O", 0.8912, 0.8024, 0.7575], ["Nd", 0.7524, 0.0387, 0.7783], ["O", 0.3916, 0.3868, 0.3784], ["O", 0.6294, 0.9165, 0.0944], ["Nd", 0.9964, 0.3804, 0.2147], ["O", 0.1668, 0.7199, 0.8389], ["O", 0.4727, 0.8142, 0.6606], ["Nd", 0.0294, 0.3933, 0.5273], ["O", 0.2468, 0.4742, 0.8739]]}, "run_times": ["r²SCAN and HSE06 on the channel's crystal in our DFT code (4 atoms): 11 s on 16 vCPUs (Intel Xeon).", "melt, quench and vibrations of the glass with PET-MAD, 6 runs (98 atoms): 1,223 to 2,092 s each on 4 vCPUs (AMD EPYC, Intel Xeon).", "r²SCAN relaxation of the glass in our DFT code, 6 runs (98 atoms): 242 to 1,511 s each on 16 vCPUs (Intel Xeon).", "levels of the glass in our DFT code, once with HSE06 and twice with dielectric-dependent PBE0, 6 runs (98 atoms): 516 to 1,019 s each on 16 vCPUs (Intel Xeon).", "melt and quench of the insulator on the channel with PET-MAD, 10 runs (275 atoms): 570 to 1,276 s each on 16 vCPUs (AMD EPYC, Intel Xeon).", "r²SCAN relaxation of the stack in our DFT code, 10 runs (365 atoms): 674 to 1,473 s each on 16 vCPUs (Intel Xeon)."]}